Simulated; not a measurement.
{"formula": "CrFe2Zn", "space_group": "Cmmm", "property": "relaxed structure and formation energy", "method": {"name": "r²SCAN", "program": "dft", "known_error": "On magnetic metals in our tests, it missed measured formation enthalpies by 0.08 eV per atom and volumes by 2% on average. Its competing phases and elements may have used any of our builds. Put on one zero, their energies agreed within 0.13 meV per atom in nine of ten, but about one magnetic run in fifty ended in another state."}, "notes": ["A learned potential took the relaxation's first steps, and DFT finished it. No distortion of lower symmetry was looked for, except any that an order of spins or orbitals brings, so the crystal may be unstable against one.", "The hull is built from a list of measured and predicted phases of these elements, in the same method. Most of those were relaxed by a learned potential and then loosely by DFT, which in a few left the potential's cell as it was.", "In our tests the cohesive energies of 22 transition metals missed by 0.4 eV per atom on average, and a compound carries its elements' errors in proportion.", "The states at the Fermi level are averaged over about 0.1 eV.", "r²SCAN puts the magnetic metals Cr, Fe and Co too low in energy beside many of their compounds, so one that has been made can seem unstable, most of all where that element is among its competing phases. In our tests, the formation energies of CoSb, Co₂P, Zr₂Co, HfCo₂, FeGe, FeSi and Cr₃Si lay about 0.1 to 0.2 eV per atom above measured ones, but those of Pt's alloys with Cr or Fe (CrPt₃, FePt, FePt₃ and Fe₃Pt) lay about as far below.", "r²SCAN can give a metal moments that are too large, or that the real one lacks, and can choose the wrong order."], "caution": "Some of these results are doubtful; see the notes after them.", "structure": {"cell": {"a": 2.941, "b": 3.964, "c": 8.218}, "sites": [["Cr", "2a", 0, 0, 0], ["Fe", "4l", 0, 0.5, 0.2438], ["Zn", "2d", 0, 0, 0.5]], "relaxed_in": "r²SCAN", "before_relaxation": {"source": "a calculated one from the Alexandria database", "space_group": "Cmmm", "cell": {"a": 2.973, "b": 3.968, "c": 8.094}, "sites": [["Cr", "2a", 0, 0, 0], ["Fe", "4l", 0, 0.5, 0.2411], ["Zn", "2d", 0, 0, 0.5]]}}, "values": {"formation_energy_eV_per_atom": 0.164, "energy_above_hull_meV_per_atom": 207, "cohesive_energy_eV_per_atom": 3.41, "band_gap_eV": 0.0, "states_at_fermi_level_per_eV_per_atom": 0.62, "unenhanced_sommerfeld_coefficient_mJ_per_K2_per_mol_of_atoms": 1.45, "density_g_per_cm3": 7.94, "volume_Å3_per_atom": 11.98, "magnetic_order": "ferrimagnetic", "kind_of_order_is_decided_in_this_method": false, "net_moment_μB_per_formula_unit": 4.59, "dimensions_of_bonding": 3, "is_polar": false, "nearest_neighbours_Å": {"Cr–Cr": 2.47, "Fe–Fe": 2.47, "Zn–Zn": 2.47}, "neighbours": {"Cr": "6 Cr (4 at 2.47 and 2 at 2.94 Å) and 8 Fe (4 at 2.49 and 4 at 2.82 Å)", "Fe": "4 Fe at 2.47 Å, 4 Cr (2 at 2.49 and 2 at 2.82 Å) and 4 Zn (2 at 2.57 and 2 at 2.89 Å)", "Zn": "6 Zn (4 at 2.47 and 2 at 2.94 Å) and 8 Fe (4 at 2.57 and 4 at 2.89 Å)"}, "lowest_mixture_of_other_formulas": [{"formula": "Fe", "share_of_atoms": 0.5}, {"formula": "CrZn2", "space_group": "P6_3/mmc", "share_of_atoms": 0.375, "formation_energy_eV_per_atom": -0.114, "structure_is_by_analogy": true}, {"formula": "Cr", "share_of_atoms": 0.125}], "energy_above_that_mixture_meV_per_atom": 207}, "notes_on_the_results": {"notes": ["The formation energy is relative to antiferromagnetic bcc Cr, ferromagnetic bcc Fe and hcp Zn.", "Another structure of this formula, one built by analogy with a form of CrFe₂Be, in space group Fm-3m, lies 46 meV per atom above the crystal.", "The magnetic order is undecided, since the lowest states are too close to rank with confidence."]}, "run_times": {"relaxation_and_ground_state": ["The learned potential PET-OMat, first guess at the structure, which DFT may not use (4 atoms): 10 s on 4 vCPUs (AMD EPYC).", "r²SCAN single point, 3 runs (4 atoms, spin-polarised): from 19 s (243 k-points) to 2.2 min (576 k-points, light settings) on 4 vCPUs (AMD EPYC), summing to 4.5 min.", "r²SCAN relaxation, 7 runs (spin-polarised): from 10 s (8 atoms, 378 k-points, 2 steps) to 29 s (16 atoms, 216 k-points, 7 steps) on 16 vCPUs (AMD EPYC), summing to 2.0 min.", "r²SCAN single point, 18 runs (light settings): from 7 s (4 atoms, 648 k-points) to 26 s (8 atoms, 384 k-points, spin-polarised) on 4 vCPUs (AMD EPYC), summing to 3.9 min.", "r²SCAN single point, 5 runs (spin-polarised): from 8 s (8 atoms, 384 k-points, light settings) to 24 s (8 atoms, 2,116 k-points) on 16 vCPUs (AMD EPYC), summing to 74 s.", "r²SCAN single point with band energies (4 atoms, 4,232 k-points, bands at 742 k-points, spin-polarised): 19 s on 16 vCPUs (AMD EPYC).", "Together these used 91 vCPU-minutes."]}}